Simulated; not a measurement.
{"formula": "Hg5Te4Se", "space_group": "R3m", "property": "relaxed structure and formation energy", "method": {"name": "r²SCAN+rVV10", "program": "our DFT code", "known_error": "On compounds with a large volume per atom in our tests, it missed measured formation enthalpies by 0.06 eV per atom and volumes by 1.7% on average. Its competing phases and elements may have used one too. Put on one zero, their energies agreed within 0.13 meV per atom in nine of ten, but about one magnetic run in fifty ended in another state."}, "notes": ["A learned potential took the relaxation's first steps, and DFT finished it. No distortion of lower symmetry was looked for, except any that an order of spins or orbitals brings, so the crystal may be unstable against one.", "The hull is built from a list of measured and predicted phases of these elements, in the same method. Most of those were relaxed by a learned potential and then loosely by DFT, which in a few left the potential's cell as it was.", "A label such as Hg1 counts that element's sites, in the structure's order.", "Our list of phases has no other structure of this formula, so none was compared."], "caution": "Some of these results are doubtful; see the notes after them.", "values": {"formation_energy_eV_per_atom": -0.166, "energy_above_hull_meV_per_atom": 14, "cohesive_energy_eV_per_atom": 1.81, "band_gap_eV": 0.0, "states_at_fermi_level_per_eV_per_atom": 0.013, "unenhanced_sommerfeld_coefficient_mJ_per_K2_per_mol_of_atoms": 0.03, "density_g_per_cm3": 7.88, "volume_Å3_per_atom": 33.56, "magnetic_order": "none", "formation_energy_with_spin_orbit_eV_per_atom": -0.183, "band_gap_with_spin_orbit_eV": 0.0, "states_at_fermi_level_with_spin_orbit_per_eV_per_atom": null, "dimensions_of_bonding": 3, "is_polar": true, "nearest_neighbours_Å": {"Hg–Se": 2.66, "Hg–Te": 2.81}, "neighbours": {"Hg1": "3 Se at 2.73 Å and 1 Te at 2.84 Å [HgSe₃Te tetrahedron, angles 106 to 113°]", "Hg2, Hg4 and Hg5": "4 Te at 2.81 to 2.82 Å [HgTe₄ tetrahedron]", "Hg3": "1 Se at 2.66 Å and 3 Te at 2.81 Å [HgSeTe₃ tetrahedron]", "Te1, Te2, Te3 and Te4": "4 Hg at 2.81 to 2.84 Å", "Se": "4 Hg (1 at 2.66 and 3 at 2.73 Å)"}, "lowest_mixture_of_other_formulas": [{"formula": "HgTe", "space_group": "F-43m", "share_of_atoms": 0.8, "formation_energy_eV_per_atom": -0.161, "structure_is_from": "the Materials Project"}, {"formula": "HgSe", "space_group": "P3_221", "share_of_atoms": 0.2, "formation_energy_eV_per_atom": -0.254, "structure_is_from": "the Materials Project"}], "energy_above_that_mixture_meV_per_atom": 14}, "structure": {"cell": {"a": 4.564, "c": 55.823}, "sites": [["Hg", "3a", 0, 0, 0], ["Hg", "3a", 0, 0, 0.1968], ["Hg", "3a", 0, 0, 0.3942], ["Hg", "3a", 0, 0, 0.5983], ["Hg", "3a", 0, 0, 0.7953], ["Te", "3a", 0, 0, 0.1464], ["Te", "3a", 0, 0, 0.5478], ["Te", "3a", 0, 0, 0.7449], ["Te", "3a", 0, 0, 0.9492], ["Se", "3a", 0, 0, 0.3464]], "relaxed_in": "r²SCAN+rVV10", "before_relaxation": {"source": "a calculated one from the Alexandria database", "space_group": "R3m", "cell": {"a": 4.651, "c": 56.892}, "sites": [["Hg", "3a", 0, 0, 0], ["Hg", "3a", 0, 0, 0.1972], ["Hg", "3a", 0, 0, 0.3947], ["Hg", "3a", 0, 0, 0.5985], ["Hg", "3a", 0, 0, 0.7958], ["Te", "3a", 0, 0, 0.1468], ["Te", "3a", 0, 0, 0.5481], ["Te", "3a", 0, 0, 0.7454], ["Te", "3a", 0, 0, 0.9493], ["Se", "3a", 0, 0, 0.347]]}}, "notes_on_the_results": {"notes": ["The values with spin–orbit coupling rest on a further run, with no atom moved. All the others leave it out. In our tests on six compounds, our DFT code and VASP differed by 0.01 eV per atom on average in the coupling's effect on the formation energy. The states vary steeply with energy near the Fermi level, so their average can be far from the density at that level itself.", "The states at the Fermi level are averaged over about 0.1 eV. The mesh of k-points doesn't resolve so few, so they and the Sommerfeld coefficient are only rough.", "Through its 1 Te and 3 Se, Hg1 shares corners with 12 Hg (Hg–Se/Te–Hg 106 to 113°). Through their 4 Te, Hg2, Hg4 and Hg5 each share corners with 12 Hg (Hg–Te–Hg 108 to 111°). Through its 3 Te and 1 Se, Hg3 shares corners with 12 Hg (Hg–Se/Te–Hg 106 to 110°).", "The formation energy is relative to solid Hg, trigonal Te and trigonal Se.", "The HgSe in the mixture lies 24 meV per atom below its usual form, which is in space group F-43m (COD 9000047).", "The relaxed crystal is itself among the listed phases, one from Alexandria.", "No lower state came from starting with parallel spins.", "Any gap is under 0.05 eV, as the valence and conduction bands touch or nearly do.", "With spin–orbit coupling any gap is at most 0.03 eV.", "Its bands, in r²SCAN+rVV10, touch or overlap only slightly, and that functional can close a real gap."]}, "run_times": {"relaxation_and_ground_state": ["The learned potential PET-MAD, first guess at the structure, which DFT may not use (10 atoms): 10 s on 4 vCPUs (Intel Xeon).", "Our DFT code, r²SCAN+rVV10 single point, 4 runs (10 atoms): from 13 s (25 k-points, spin-polarised) to 19 s (121 k-points, spin-polarised, light settings) on 4 vCPUs (AMD EPYC), summing to 61 s.", "Our DFT code, r²SCAN+rVV10 single point (10 atoms, 289 k-points): 10 s on 16 vCPUs (AMD EPYC).", "Our DFT code, r²SCAN+rVV10 relaxation (10 atoms, 128 k-points, 5 steps): 9 s on 16 vCPUs (AMD EPYC).", "Our DFT code, r²SCAN+rVV10 single point with band energies, 2 runs (10 atoms, 169 k-points): 18 s (bands at 88 k-points) and 36 s (bands at 267 k-points) on 16 vCPUs (AMD EPYC).", "Our DFT code, r²SCAN+rVV10 single point with band energies (10 atoms, 169 k-points, bands at 3 k-points): 17 s on 4 vCPUs (AMD EPYC).", "Our DFT code, r²SCAN+rVV10 single point with density of states (10 atoms, 64 k-points, 512-point k-mesh for the density of states): 13 s on 16 vCPUs (AMD EPYC).", "Our DFT code, r²SCAN+rVV10+SOC single point with density of states (10 atoms, 64 k-points, 512-point k-mesh for the density of states): 1.9 min on 16 vCPUs (AMD EPYC).", "Our DFT code, r²SCAN+rVV10+SOC single point with band energies (10 atoms, 64 k-points, bands at 10 k-points): 22 s on 16 vCPUs (AMD EPYC).", "Together these used 66 vCPU-minutes."]}}